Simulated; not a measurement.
{"formula": "ZnCrO4", "space_group": "C2/m", "property": "effective masses", "method": {"name": "r²SCAN without spin–orbit coupling or phonons, as the bare bands' conductivity masses, averaged over each edge's carriers at 300 K", "program": "The DFT code and BoltzTraP2 26.3.1"}, "notes": ["A carrier's mass is the harmonic mean over directions.", "The distance to the next band is the least at one k-point, among the states within 0.1 eV of the edge.", "Coordinates of k are in the reciprocal axes of the conventional cell.", "The remaining notes are on the crystal's structure and ground state.", "The gap in r²SCAN is typically 20 to 30% too narrow, by our tests."], "caution": "Some of these results are doubtful; see the notes after them.", "values": {"electron_mass_mₑ": 4.0, "electron_masses_by_direction_mₑ": {"at 21° from [10−1]": 2.9, "along b": 3.1, "along [101]": 14}, "electron_density_of_states_mass_mₑ": 5.2, "effective_density_of_conduction_states_at_300_K_per_cm3": 2.9e+20, "conduction_bottom_at": "zone-boundary point k = (1, 0, −0.5)", "distance_to_the_next_conduction_band_eV": 0.11, "hole_mass_mₑ": 4.2, "hole_masses_by_direction_mₑ": {"at 2° from [10−1]": 3.2, "along b": 3.6, "at 25° from [101]": 8.3}, "hole_density_of_states_mass_mₑ": 5.9, "effective_density_of_valence_states_at_300_K_per_cm3": 3.6e+20, "valence_top_at": "zone-boundary point k = (1, 0, −0.5)", "distance_to_the_next_valence_band_eV": 0.0}, "structure": {"cell": {"a": 9.915, "b": 9.106, "c": 6.72, "beta": 104.2}, "sites": [["Zn", "4g", 0, 0.1817, 0], ["Zn", "4i", 0.2049, 0, 0.3635], ["Cr", "4h", 0, 0.2553, 0.5], ["Cr", "4i", 0.2757, 0, 0.9103], ["O", "4i", 0.1431, 0, 0.0374], ["O", "4i", 0.2128, 0, 0.6644], ["O", "8j", 0.044, 0.1553, 0.3153], ["O", "8j", 0.1336, 0.3533, 0.6056], ["O", "8j", 0.1358, 0.3518, 0.0223]], "relaxed_in": "r²SCAN", "starting_structure": "a calculated one from the Alexandria database"}, "ground_state": {"method": "r²SCAN", "program": "dft", "energy_above_hull_meV_per_atom": 20, "magnetic_order": "none"}, "notes_on_the_results": {"notes": ["The remaining notes are on the crystal's structure and ground state.", "The crystal lies 20 meV per atom above another structure of this formula, one from the Materials Project in space group Cmcm."], "on_the_method": {"known_error": "We have no test on bands as narrow as its electrons' and holes', whose masses depend strongly on the functional, and whose real carriers often hop as small polarons."}}, "run_times": {"this_property": ["r²SCAN single point with band energies, 5 runs (24 atoms, 36 k-points): from 13 s (bands at 60 k-points) to 26 s (bands at 320 k-points) on 16 vCPUs (AMD EPYC), summing to 99 s.", "r²SCAN single point with band energies (24 atoms, 36 k-points, bands at 1 k-point): 12 s on 4 vCPUs (AMD EPYC).", "BoltzTraP2, band interpolation and Boltzmann transport (24 atoms, 13 bands, 459 irreducible k-points): 9 s on 4 vCPUs (AMD EPYC).", "Together these used 28 vCPU-minutes."]}}